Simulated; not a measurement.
{"formula": "MgCo4O8", "space_group": "C2", "property": "altermagnetism and spin splitting", "method": {"name": "r²SCAN+U (U = 2.3 eV on Co)", "program": "dft", "known_error": "Its classing of a given order agreed with a second analysis for all 137 antiferromagnets in our tests, so it is as sure as the calculated order and structure."}, "notes": ["The remaining notes are on the crystal's structure and ground state.", "In our tests on oxides, the gap in r²SCAN with a U missed measured ones by 0.5 eV on average, and was about as often too wide as too narrow.", "r²SCAN+U can choose the wrong magnetic order, or give one to a crystal that really has none.", "With a U, an order of the d orbitals can distort a crystal far more than it really does."], "structure": {"cell": {"a": 7.952, "b": 7.956, "c": 5.693, "beta": 134.27}, "sites": [["Mg", "2a", 0, 0, 0], ["Co", "4c", 0.0008, 0.3805, 0.2477], ["Co", "4c", 0.2456, 0.6258, 0.2462], ["O", "4c", 0.0004, 0.1397, 0.2798], ["O", "4c", 0.0001, 0.6187, 0.7841], ["O", "4c", 0.2212, 0.3631, 0.7158], ["O", "4c", 0.2209, 0.3967, 0.2124]], "relaxed_in": "r²SCAN+U (U = 2.3 eV on Co)", "starting_structure": "a calculated one from the Alexandria database"}, "values": {"is_altermagnet": false, "largest_spin_moment_within_a_sphere_μB": 1.04, "best_other_order_less_best_altermagnet_meV_per_magnetic_atom": -2.3}, "ground_state": {"method": "r²SCAN+U", "program": "dft", "energy_above_hull_meV_per_atom": 94, "magnetic_order": "antiferromagnetic"}, "notes_on_the_results": {"notes": ["In the calculated order, spins are opposed in all of the Co2–Co2 pairs at 2.80 Å and in all at 2.90 Å. An element's sites are numbered as they come in the structure. The real crystal's pattern can be another.", "It isn't an altermagnet, since a translation takes one spin's atoms to the other's, which makes the two spins' bands the same at every k-point. Of the orders that were searched, the best altermagnet lies 2.3 meV per magnetic atom higher. That compares the best order of each sort on the structure and k-points of the search's rougher runs, and so leaves out what each gains by relaxing.", "The remaining notes are on the crystal's structure and ground state.", "The crystal's relaxation began in space group F-43m with 13 atoms in the primitive cell, and didn't keep that symmetry."]}}